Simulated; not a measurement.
{"formula": "Ag3BiS3", "space_group": "R-3", "property": "Bader charges", "method": {"name": "r²SCAN, with Bader's analysis of the density", "program": "our DFT code", "known_error": "In our tests on over 100 crystals, our DFT code's and VASP's mean charges of an element differed by 0.01 e in the median, and by about 0.3 e at most, in perchlorates, where our DFT code's match a calculation with all the electrons."}, "notes": ["A Bader charge is not an oxidation state: in a salt it's usually smaller, and in an alloy it also counts how the atoms share the space.", "Our own script averages the atoms' charges, and gives any maximum of the density on a bond between two like atoms of a non-metal or metalloid to those atoms.", "The values leave out spin–orbit coupling.", "The remaining notes are on the crystal's structure and ground state.", "r²SCAN puts Cu's and Ag's filled d levels too high, so such a compound's gap is typically 0.6 to 1.1 eV too narrow, and can close.", "With spin–orbit coupling a gap in r²SCAN is usually too narrow, so it needn't be nearer the real one than the gap without."], "caution": "The crystal's structure or ground state is in some doubt; see the notes after the results.", "values": {"mean_charges_e": {"Ag": 0.41, "Bi": 1.39, "S": -0.87}, "mean_basin_volumes_Å3": {"Ag": 20.1, "Bi": 21.5, "S": 25.1}}, "structure": {"cell": {"a": 7.264, "c": 20.811}, "sites": [["Ag", "18f", 0.0117, 0.3076, 0.1267], ["Bi", "6c", 0, 0, 0.3329], ["S", "18f", 0.0093, 0.3648, 0.9223]], "relaxed_in": "r²SCAN", "starting_structure": "a calculated one from the Alexandria database"}, "ground_state": {"method": "r²SCAN", "program": "our DFT code", "energy_above_hull_meV_per_atom": 58, "magnetic_order": "none"}, "notes_on_the_results": {"notes": ["The remaining notes are on the crystal's structure and ground state.", "Started from a learned potential's guess instead, DFT relaxes the crystal into another form, with space group R-3 and 22.39 Å³ per atom, which is 13 meV per atom lower.", "Another structure of this formula, one built by analogy with a form of Ag₃SbS₃, in space group P2_1/c, lies 53 meV per atom below the crystal."]}, "run_times": {"this_property": ["Our DFT code, r²SCAN single point with Bader charges (14 atoms, 5×5×5 k-mesh): 35 s on 4 vCPUs (Intel Xeon)."]}}